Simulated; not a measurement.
{"material": "amorphous Ta₆₇Ge₂₄Ba₉ oxide", "family": "optical oxide films and glasses", "design": {"base": "Ta", "second": "Ge", "second_percent": 24, "third": "Ba", "third_percent": 9, "fourth": null, "fourth_percent": 0}, "nominal_atomic_percent": {"Ba": 2.77, "Ge": 7.4, "O": 69.18, "Ta": 20.65}, "method": "One cell of this glass, which learned potentials quenched from the melt and DFT then relaxed. One cell's values scatter about the glass's. Springs kept the hot anions from pairing. So fast a quench leaves more disorder than a real glass has, and the composition may really crystallise or unmix. VASP then calculated the cells in r²SCAN+rVV10 at one k-point, without spin. A cell counts as relaxed if no force is over 0.15 eV/Å. A learned potential proposes how the ions follow a strain or a field, and directions in which it slides are pinned. That can leave one cell's modulus a fifth too high. The moduli are Voigt's averages, an upper bound. Neighbours are counted within 1.32 times the cation's usual distance to its three nearest anions, and their means are over the cations. The mean bond length averages each kind of bond's median. The formation energy is from the elements' crystals and molecules, whose runs had their own cutoff and k-meshes, with no correction. The electrons' responses are plain r²SCAN's. The spectrum is of independent electrons on a finer mesh, with the empty bands raised by HSE06's shift. Tauc's line is fitted where α is 30,000 to 200,000 per cm, and no gap is given where it ends well below the cells' lowest transitions. The index is at 633 nm, from ε∞ in a finite field, with that spectrum's dispersion.", "check_against_measurements": {"summary": "Against measurements on dense films and bulk glasses of oxides and oxynitrides, this method's mean error, and its root-mean-square error in a change, were: density 1% low and 5% (45 cases); Young's modulus 18% low and 21% (29 cases); index 1% high and 3% (34 cases); dielectric constant κ 3% low and 37% (76 cases); Tauc gap 13% low and 23% (31 cases, and 1 with no value). Over amorphous materials of all sorts, they were 1% high and 2% for 50 bond lengths, and 1% high and 13% for 53 coordination numbers. No formation energy or thermal conductivity was compared.", "properties": {"density": {"bar": "met", "least_change_taken_as_resolved": "12%"}, "Young's modulus": {"bar": "missed, with an error in a change of 21% (23% among films), against a bar of 11% and 64% for predicting no change", "least_change_taken_as_resolved": "26%"}, "refractive index": {"bar": "missed, with an error in a change of 4.1% among films, against a bar of 3.5% and 19% for predicting no change", "least_change_taken_as_resolved": "7%"}, "dielectric constant κ": {"bar": "missed, with an error in a change of 37% (45% among films), against a bar of 15% and 90% for predicting no change", "least_change_taken_as_resolved": "57%"}, "Tauc gap": {"bar": "missed, with an error in a change of 23%, against a bar of 9% and 39% for predicting no change", "least_change_taken_as_resolved": "26%"}, "mean bond length": {"bar": "missed, with an error in a change of 2.7% among films, against a bar of 2% and 22% for predicting no change", "least_change_taken_as_resolved": "4%"}, "mean coordination number": {"bar": "missed, with an error in a change of 13% (15% among films), against a bar of 10% and 69% for predicting no change", "least_change_taken_as_resolved": "17%"}}}, "atoms_in_the_cell": {"Ba": 3, "Ge": 7, "O": 67, "Ta": 20}, "density_g_per_cm3": 6.582, "youngs_modulus_gpa": 78.729, "mean_coordination": 5.6, "mean_bond_length_angstrom": 2.083, "formation_energy_ev_per_atom": -2.784, "bulk_modulus_gpa": 60.737, "shear_modulus_gpa": 30.659, "failures": [], "structure_from_the_learned_potential": {"cubic_cell_side_angstrom": 11.28, "positions_angstrom": {"Ba": [[4.245, 7.336, 1.693], [6.406, 2.743, 2.046], [1.796, 4.224, 3.988]], "Ge": [[11.202, 5.085, 7.354], [3.515, 7.033, 9.189], [9.288, 8.058, 5.152], [8.876, 5.374, 0.131], [6.888, 6.135, 4.083], [1.503, 1.135, 1.2], [11.033, 8.248, 7.726]], "O": [[1.592, 4.869, 6.961], [6.218, 9.005, 5.656], [10.621, 7.737, 10.836], [8.455, 1.512, 8.873], [5.378, 4.741, 0.757], [6.382, 2.91, 10.351], [10.499, 4.841, 5.768], [9.717, 10.215, 11.087], [2.333, 5.489, 0.966], [10.892, 7.814, 4.497], [5.567, 6.284, 5.276], [6.158, 7.726, 7.97], [9.372, 1.535, 1.69], [7.784, 0.179, 5.845], [0.283, 6.359, 2.174], [1.452, 8.257, 0.702], [10.684, 3.799, 8.415], [10.779, 6.546, 8.176], [4.621, 4.349, 8.97], [8.483, 3.941, 1.02], [0.427, 10.737, 5.982], [9.128, 2.144, 4.783], [8.435, 6.487, 4.955], [7.652, 8.225, 10.066], [8.074, 3.593, 6.504], [6.361, 10.478, 8.954], [4.479, 0.906, 9.74], [6.955, 0.44, 0.031], [7.363, 4.413, 3.962], [0.742, 2.1, 4.911], [3.781, 6.363, 7.566], [2.405, 0.215, 2.332], [5.739, 9.571, 3.024], [10.668, 5.005, 0.089], [6.301, 1.687, 7.705], [1.959, 10.533, 10.396], [3.617, 8.724, 6.029], [10.407, 2.454, 10.805], [10.38, 11.249, 3.568], [1.247, 8.39, 6.866], [2.275, 1.77, 11.066], [7.656, 0.068, 2.807], [2.72, 10.953, 7.832], [10.553, 9.179, 1.918], [11.25, 9.373, 9.046], [5.521, 0.5, 4.497], [0.172, 0.02, 0.88], [7.725, 5.383, 10.092], [9.546, 8.559, 6.811], [2.887, 11.128, 4.96], [8.035, 9.482, 1.432], [4.944, 6.675, 10.223], [3.691, 2.517, 3.46], [0.579, 1.017, 8.958], [2.701, 2.523, 8.286], [4.959, 0.551, 1.875], [3.985, 3.824, 5.987], [8.68, 6.795, 1.094], [3.939, 8.735, 9.095], [10.012, 1.434, 7.01], [1.946, 6.583, 9.793], [2.255, 8.172, 3.375], [8.484, 9.262, 4.218], [0.775, 2.614, 1.879], [10.106, 3.997, 3.153], [6.406, 6.812, 2.654], [5.491, 9.267, 0.174]], "Ta": [[3.836, 0.742, 3.543], [9.493, 10.883, 1.957], [0.536, 8.038, 2.87], [5.096, 7.678, 6.429], [5.856, 8.842, 9.535], [6.236, 10.505, 1.428], [5.874, 4.801, 10.323], [10.25, 3.117, 1.379], [0.411, 9.644, 10.915], [3.313, 4.195, 7.55], [0.955, 6.34, 0.233], [10.766, 0.907, 5.229], [10.367, 2.052, 8.996], [6.335, 1.166, 9.602], [6.85, 10.387, 4.5], [8.912, 8.413, 0.094], [7.995, 1.753, 6.881], [9.062, 4.026, 4.794], [2.21, 10.029, 6.346], [2.58, 0.929, 9.362]]}}, "structure_relaxed_by_dft": {"cubic_cell_side_angstrom": 11.228, "positions_angstrom": {"Ba": [[4.216, 7.337, 1.677], [6.344, 2.73, 2.057], [1.761, 4.257, 3.961]], "Ge": [[11.144, 5.086, 7.358], [3.515, 6.99, 9.115], [9.247, 8.043, 5.118], [8.843, 5.349, 0.127], [6.858, 6.136, 4.008], [1.508, 1.151, 1.204], [10.962, 8.234, 7.721]], "O": [[1.582, 4.843, 6.951], [6.202, 8.941, 5.603], [10.612, 7.705, 10.788], [8.397, 1.47, 8.829], [5.35, 4.754, 0.79], [6.354, 2.895, 10.315], [10.462, 4.885, 5.757], [9.638, 10.187, 11.034], [2.351, 5.418, 0.958], [10.85, 7.819, 4.454], [5.499, 6.244, 5.164], [6.177, 7.65, 7.892], [9.28, 1.54, 1.714], [7.781, 0.144, 5.813], [0.303, 6.324, 2.179], [1.469, 8.206, 0.744], [10.648, 3.777, 8.4], [10.696, 6.534, 8.199], [4.54, 4.329, 8.984], [8.427, 3.959, 1.075], [0.399, 10.654, 5.949], [9.041, 2.149, 4.811], [8.398, 6.46, 4.926], [7.638, 8.123, 10.012], [8.058, 3.627, 6.519], [6.406, 10.42, 8.894], [4.49, 0.869, 9.686], [6.954, 0.442, 0.04], [7.315, 4.407, 3.929], [0.73, 2.079, 4.875], [3.784, 6.306, 7.496], [2.343, 0.169, 2.349], [5.655, 9.545, 3.004], [10.635, 4.977, 0.096], [6.267, 1.691, 7.64], [2.0, 10.456, 10.406], [3.601, 8.667, 5.989], [10.29, 2.454, 10.78], [10.332, 11.189, 3.535], [1.243, 8.303, 6.872], [2.324, 1.786, 11.044], [7.585, 0.075, 2.773], [2.69, 10.879, 7.808], [10.546, 9.156, 1.845], [11.176, 9.386, 9.025], [5.511, 0.551, 4.46], [0.15, 0.07, 0.838], [7.695, 5.341, 10.038], [9.486, 8.548, 6.783], [2.88, 11.082, 4.958], [7.983, 9.414, 1.44], [4.95, 6.674, 10.162], [3.624, 2.521, 3.406], [0.578, 0.988, 9.002], [2.676, 2.474, 8.241], [4.888, 0.549, 1.831], [3.978, 3.784, 5.936], [8.684, 6.758, 1.123], [3.955, 8.693, 8.968], [9.98, 1.409, 7.007], [1.946, 6.567, 9.743], [2.291, 8.116, 3.407], [8.441, 9.226, 4.149], [0.772, 2.626, 1.884], [10.068, 3.975, 3.187], [6.428, 6.838, 2.572], [5.463, 9.228, 0.13]], "Ta": [[3.801, 0.744, 3.524], [9.422, 10.84, 1.924], [0.585, 8.021, 2.838], [5.069, 7.605, 6.377], [5.866, 8.777, 9.453], [6.185, 10.464, 1.401], [5.837, 4.781, 10.299], [10.185, 3.11, 1.402], [0.411, 9.613, 10.9], [3.299, 4.142, 7.508], [0.972, 6.287, 0.235], [10.695, 0.892, 5.199], [10.315, 2.024, 8.974], [6.348, 1.152, 9.539], [6.803, 10.342, 4.471], [8.882, 8.363, 0.102], [7.973, 1.75, 6.824], [9.001, 4.067, 4.811], [2.186, 9.954, 6.318], [2.591, 0.894, 9.341]]}}, "run_times": ["melt and quench on the learned potential PET-MAD-S 1.6 (with VASP's single points, to correct its pressure), 6 runs (97 to 98 atoms): 8,756 to 29,321 s each on 4 vCPUs (AMD EPYC).", "r²SCAN+rVV10 relaxation in VASP, 6 runs (97 to 98 atoms): 727 to 3,595 s each on 16 vCPUs (AMD EPYC, Intel Xeon).", "r²SCAN response to a field in VASP, 4 runs (97 to 98 atoms): 1,197 to 3,396 s each on 16 vCPUs (AMD EPYC, Intel Xeon).", "r²SCAN+rVV10 force constants in VASP, 4 runs (97 to 98 atoms): 986 to 1,410 s each on 16 vCPUs (AMD EPYC, Intel Xeon).", "r²SCAN+rVV10 elastic constants in VASP, 6 runs (97 to 98 atoms): 1,627 to 2,640 s each on 16 vCPUs (AMD EPYC, Intel Xeon).", "HSE06 levels in VASP, 4 runs (97 to 98 atoms): 309 to 642 s each on 16 vCPUs (AMD EPYC, Intel Xeon).", "r²SCAN optical spectrum in VASP, 4 runs (97 to 98 atoms): 525 to 1,104 s each on 16 vCPUs (AMD EPYC, Intel Xeon)."]}